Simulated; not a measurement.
{"formula": "Pd8BiSe2", "space_group": "P-1", "property": "orbital make-up of the electronic states", "method": {"name": "r²SCAN, with Löwdin's projections of the states", "program": "our DFT code", "known_error": "In our tests on 61 crystals, our DFT code and VASP agreed within 0.05 eV on a centre and 1 point on a share nine times in ten, but another choice of orbitals often changes a share by 10 to 60% of itself, and typically moves a centre by 0.1 eV, or by 0.3 for an early metal's d and 0.7 for a metal's p."}, "notes": ["Our DFT code projects the states on free atoms' orbitals, made orthogonal by Löwdin's method, and our own script averages over energy, so counts and shares are approximate.", "A shell's centre is the mean energy of the middle 80% of its filled states, over all its element's atoms, and its marks are the means around their 10% and 90% points. Its count includes its share of the bonds, so a formally empty shell has one too.", "Energies are from the Fermi level, and states are counted down to −12 eV, or −17 for Bi 6s, Bi 6p and Se 4p. A shell may have gaps between its marks, so its centre is a mean and needn't be a level. Weight in a distant band can pull a mark far out, and the centre too.", "Densities of states are of both spins, and are converged to about 5%, except beside narrow peaks and in dips. Those at the Fermi level are averaged over about 0.1 eV, so beside a steep edge they take in its tail.", "The rest of the states lies in shells that aren't named, such as most elements' outer s, or in no orbital, as between the atoms. Most metals' empty p shells aren't projected on, so their neighbours' counts and shares take in part of that weight.", "These states are calculated without spin–orbit coupling, which would split Bi 6p and Se 4p."], "values": {"filled_shells": {"Pd 4d": {"electrons_per_atom": 9.3, "centre_eV": -2.72, "lower_mark_eV": -4.8, "upper_mark_eV": -1.1}, "Bi 6s": {"electrons_per_atom": 1.8, "centre_eV": -11.26, "lower_mark_eV": -11.9, "upper_mark_eV": -3.5}, "Bi 6p": {"electrons_per_atom": 3.0, "centre_eV": -4.0, "lower_mark_eV": -5.6, "upper_mark_eV": -0.9}, "Se 4p": {"electrons_per_atom": 4.2, "centre_eV": -5.31, "lower_mark_eV": -6.9, "upper_mark_eV": -1.0}}, "states_at_the_fermi_level_per_eV_per_atom": 0.45, "mean_states_per_eV_per_atom_in_ranges_from_the_fermi_level": {"−1.5 to 0 eV": 1.0, "−0.3 to 0 eV": 0.49, "0 to 0.3 eV": 0.48, "0 to 1.5 eV": 0.39}, "shares_at_the_fermi_level_percent": {"Pd 4d": 60, "Se 4p": 19, "Bi 6p": 9, "Bi 6s": 1, "the rest": 11}, "states_at_the_fermi_level_per_eV_per_atom_of_its_element": {"Pd 4d": 0.37, "Bi 6s": 0.063, "Bi 6p": 0.43, "Se 4p": 0.47}}, "structure": {"cell": {"a": 4.589, "b": 6.68, "c": 7.128, "alpha": 116.18, "beta": 103.29, "gamma": 95.17}, "sites": [["Pd", "2i", 0.0779, 0.5265, 0.2059], ["Pd", "2i", 0.209, 0.9923, 0.3881], ["Pd", "2i", 0.2871, 0.7761, 0.6769], ["Pd", "2i", 0.4541, 0.2556, 0.9311], ["Bi", "1a", 0, 0, 0], ["Se", "2i", 0.3625, 0.3996, 0.6572]], "relaxed_in": "r²SCAN", "starting_structure": "a calculated one from the Alexandria database"}, "ground_state": {"method": "r²SCAN", "program": "our DFT code", "energy_above_hull_meV_per_atom": 56, "magnetic_order": "none"}, "notes_on_the_results": {"notes": ["Within 1.5 eV of the Fermi level the density of states, per eV and atom and averaged over about 0.1 eV, is highest (1.88) at −1.20 eV. Within 1.5 eV of the Fermi level it is lowest (0.22) at +1.45 eV."]}, "run_times": {"this_property": ["Our DFT code, r²SCAN single point with density of states (11 atoms, 288 k-points, 1,815-point k-mesh for the density of states): 79 s on 16 vCPUs (AMD EPYC)."]}}